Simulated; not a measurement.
{"formula": "K2Zn3(SeO3)4", "space_group": "C2/c", "property": "effective masses", "method": {"name": "r²SCAN without spin–orbit coupling or phonons, as the bare bands' conductivity masses, averaged over each edge's carriers at 300 K", "program": "The DFT code and BoltzTraP2 26.3.1"}, "notes": ["A carrier's mass is the harmonic mean over directions.", "The distance to the next band is the least at one k-point, among the states within 0.1 eV of the edge.", "Coordinates of k are in the reciprocal axes of the conventional cell.", "The remaining notes are on the crystal's structure and ground state.", "The gap in r²SCAN is typically 20 to 30% too narrow, by our tests."], "caution": "Some of these results are doubtful; see the notes after them.", "values": {"electron_mass_mₑ": 6.6, "electron_masses_by_direction_mₑ": {"at 13° from [10−1]": 3.3, "at 24° from [101]": 11, "along b": 17}, "electron_density_of_states_mass_mₑ": 8.5, "effective_density_of_conduction_states_at_300_K_per_cm3": 6.2e+20, "conduction_bottom_at": "near k = (0.71, 0, −0.17)", "distance_to_the_next_conduction_band_eV": 0.0, "hole_mass_mₑ": 8.4, "hole_masses_by_direction_mₑ": {"at 8° from a": 4.6, "along b": 13, "at 8° from the normal to the ab plane": 16}, "hole_density_of_states_mass_mₑ": 8.6, "effective_density_of_valence_states_at_300_K_per_cm3": 6.4e+20, "valence_top_at": "zone-boundary point k = (1, 0, 0)", "distance_to_the_next_valence_band_eV": 0.0}, "structure": {"cell": {"a": 11.438, "b": 8.662, "c": 13.706, "beta": 93.16}, "sites": [["K", "8f", 0.2115, 0.01, 0.4812], ["Zn", "4e", 0, 0.005, 0.25], ["Zn", "8f", 0.0264, 0.3484, 0.3989], ["Se", "8f", 0.0204, 0.3025, 0.6308], ["Se", "8f", 0.1975, 0.216, 0.2208], ["O", "8f", 0.0645, 0.1452, 0.8549], ["O", "8f", 0.082, 0.4363, 0.9073], ["O", "8f", 0.0872, 0.2669, 0.5246], ["O", "8f", 0.1131, 0.2021, 0.3215], ["O", "8f", 0.1353, 0.3629, 0.1526], ["O", "8f", 0.1386, 0.0569, 0.166]], "relaxed_in": "r²SCAN", "starting_structure": "a calculated one from the Materials Project"}, "ground_state": {"method": "r²SCAN", "program": "dft", "energy_above_hull_meV_per_atom": 0, "magnetic_order": "none"}, "notes_on_the_results": {"notes": ["The conduction band comes within 0.02 eV of its bottom at the zone-boundary point k = (1, 0, 0) too."], "on_the_method": {"known_error": "We have no test on bands as narrow as its electrons' and holes', whose masses depend strongly on the functional, and whose real carriers often hop as small polarons."}}, "run_times": {"this_property": ["r²SCAN single point with band energies, 7 runs (42 atoms, 16 k-points): from 9 s (bands at 2 k-points) to 2.4 min (bands at 320 k-points) on 16 vCPUs (AMD EPYC), summing to 7.8 min.", "BoltzTraP2, band interpolation and Boltzmann transport (42 atoms, 13 bands, 557 irreducible k-points): 30 s on 4 vCPUs (AMD EPYC).", "Together these used 2.1 vCPU-hours."]}}